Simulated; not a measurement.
{"what": "Modifying a surface, as before an etch: H replaced by Cl, on 4H-SiC(0001), with one H on each top Si atom", "coverage": "12 exchanges in the cell, which is 12.2 per nm², or 1 for each (1×1) cell of the unreconstructed face", "series": "The coverage changes, through 1, 3, 6, 9 and 12 in the cell.", "method": "Plane-wave PAW DFT in our DFT code, with a smooth cutoff centred on 570 eV, a Γ-centred 3×3 mesh, a dipole correction, and Gaussian smearing of 0.02 eV, extrapolated to zero. Slabs and gases were relaxed in r²SCAN+rVV10. RPBE, rev-vdW-DF2 and HSE06 are single points on the r²SCAN+rVV10 structures and lattice, and of those only rev-vdW-DF2 has dispersion. The cell keeps the untreated lattice, so a modified layer can be strained. Energies have no zero-point, thermal or spin–orbit terms, and none is a barrier. Each slab's energy had a search for lower electronic states, spin-polarised ones included (a lighter one in HSE06). Each gas is the lowest of a few shapes, in each functional's own lowest spin, which needn't be the measured ground state.", "starting_surface": "C₄₈H₂₄Si₄₈, over 98.3 Å². The slab was cut from the bulk crystal, with 4 bilayers and an H-capped back. The lowest bilayer and its H are held. It ends on a hexagonally stacked bilayer, which is one of this polytype's two sorts of terrace.", "search": "Basin hopping with short anneals, on the learned potentials PET-MAD-XS and PET-MAD-S (1.6), which have no spin, tried 36,695 structures, with the added atoms on the surface, in its bonds and beneath it. From the lowest, 200 more were tried on another learned potential. The lowest structures from other starting surfaces and with other added elements were also tried here, first on a learned potential. The surface's own atoms could move, but none was added or lost beyond the exchange, which fixes only the net composition. A structure didn't count if a molecule had come off (but for a hydride that hydrogen bonds hold), if two like added atoms had bonded, if one lay among the held atoms, or if it stood over 6 Å above the starting top. DFT calculated 8 of them and relaxed 2, with PET-MAD-S choosing the optimiser's steps. The lowest in this cell needn't be the real surface's form, nor one that it can reach.", "known_errors": "This kind's check against measurements passed for structures, and missed for energies and levels. In r²SCAN+rVV10, 25 bond lengths of adatoms on metals, Si and Ge were off by a mean 1.3% (0.03 Å), and the commonest site was right in all 30 layers, though for I on Ni(100) the lowest structure was a rebuilt one, and not the measured overlayer. It overbound H, O, Cl and I on metals by a mean 12% of the bond to the free atom (0.41 eV in 14 cases, against a mark of 8%), and by 28% in the four with a halogen. On those 14, rev-vdW-DF2 erred by 12% and RPBE by 5%. They take the lowest calculated coverage, which can be below the measured one. In r²SCAN+rVV10, eight changes of a work function, ionisation energy or electron affinity were off by a mean 38% (0.51 eV, against a mark of 25%), and 11 of 12 measured signs were right. The largest error was 87% (2.6 eV), for O on diamond, where the search found a rebuilt layer that the real surface needn't have. No binding energy was checked on a semiconductor. Against nine measured enthalpies of reactions among main-group gases, the bare electronic energies were off by a mean 2% (0.16 eV) in r²SCAN+rVV10, 8% in RPBE, 5% in rev-vdW-DF2 and 2% in HSE06. Against four of tungsten's fluorides, which also lack spin–orbit coupling, r²SCAN+rVV10 overbound by a mean 7% (0.9 eV). Removal energies haven't been checked against measurements, and aren't etch rates. They can jump by several eV between coverages, with how well the hole heals. Of about 1,600 whose remaining atoms another calculation also reached, a fifth were over 10% lower with the rest in its lowest known form. RPBE's removal energies can be far below the others'. In one test each on Si, TiN and HfO₂, relaxing the slabs in RPBE at its own volume raised them by 1, 5 and 19% (up to 0.65 eV), which closed under a fifth of that difference. A second search, twice as hard and from another seed, ended over 0.05 eV a cell above or below the first in 3 of 78 plain overlayers, and in 33 of 76 rebuilt layers. Those 33 differed by a median 3% of the mean reaction energy (0.04 eV), and four by over 10%. On the same structures and one k-point, VASP differed from our DFT code by a mean 0.7% in both 173 reaction energies (0.01 eV) and 100 removal energies (0.03 eV). Lower structures can still have been missed. A rebuilt layer's shift of levels depends on the structure that its search ended in, which all the methods share. In 76 such layers a second search moved it by a mean 22% (0.24 eV) in r²SCAN+rVV10, and by up to 2 eV, with a change of sign. It moved 78 plain overlayers' shifts by a mean 4%, and seven of those by 0.05 to 0.5 eV.", "lowest_structure_in_r²SCAN+rVV10": "Back bonds broken in the cell, besides those of the atoms that were exchanged: 12. Added atoms that lie beneath a neighbour: 0. Atoms other than H, N, O, S and halogens that lie over 1.2 Å from the starting places that they best match: 12 Si (up to 1.8 Å). With so many moved, another matching of the atoms could give far fewer broken and new bonds. New bonds among the surface's own atoms: 12 C–Si. Its top plane has slid as a whole into another stacking, which counts as broken and new bonds. A structure with no broken back bond, and no added atom beneath a neighbour, is within 0.01 eV for each added atom, which is too near to rank.", "reaction_energies_eV (negative is downhill)": [{"reaction": "H(surface) + HCl(g) → Cl(surface) + H₂(g)", "mean_from_the_starting_surface": {"r²SCAN+rVV10": -0.51, "RPBE": 0.0, "rev-vdW-DF2": -0.47, "HSE06": -0.21}, "methods_on_its_sign": "too near zero to tell", "mean_from_9_to_12_in_the_cell": {"r²SCAN+rVV10": 0.05, "RPBE": 0.68, "rev-vdW-DF2": 0.09, "HSE06": 0.38}}, {"reaction": "H(surface) + 1/2 Cl₂(g) → Cl(surface) + 1/2 H₂(g)", "mean_from_the_starting_surface": {"r²SCAN+rVV10": -1.47, "RPBE": -0.91, "rev-vdW-DF2": -1.33, "HSE06": -1.19}, "methods_on_its_sign": "they agree"}], "taking_off_an_atom": {"about": "The energy to take one atom of the surface into the gas, alone or with ligands from within 5 Å. PET-MAD-S ranked up to 12 unlike atoms that have enough within that reach, mostly with only their own and the nearest others, and DFT relaxed what the easiest of those left behind. That had no further search, so each value is an upper bound on its reaction's energy in this cell. A lone atom was taken from a modified site. Bonds and moves are net changes, since a like atom can drop into the hole. Only these products were tried.", "from_this_surface": [{"leaves_as": "SiCl(g)", "its_unpaired_electrons_in_r²SCAN+rVV10": 1, "energy_eV": {"r²SCAN+rVV10": 8.36, "RPBE": 6.59, "rev-vdW-DF2": 8.13, "HSE06": 8.05}, "methods_on_the_sign": "they agree", "bonds_cut": {"C–Si": 3}, "its_ligands": "It had 1 of its 1 ligand already.", "atoms_tried": 1, "largest_move_of_the_rest_Å": 0.2}, {"leaves_as": "SiCl₄(g)", "its_unpaired_electrons_in_r²SCAN+rVV10": 0, "energy_eV": {"r²SCAN+rVV10": 6.48, "RPBE": 2.9, "rev-vdW-DF2": 5.97, "HSE06": 5.36}, "methods_on_the_sign": "they agree", "bonds_cut": {"Si–Cl": 3, "C–Si": 3}, "its_ligands": "It had 1 of its 4 ligands, and took 3 from other atoms.", "atoms_tried": 1, "largest_move_of_the_rest_Å": 0.43}, {"leaves_as": "CCl₄(g)", "its_unpaired_electrons_in_r²SCAN+rVV10": 0, "energy_eV": {"r²SCAN+rVV10": 11.61, "RPBE": 7.55, "rev-vdW-DF2": 10.48, "HSE06": 10.41}, "methods_on_the_sign": "they agree", "bonds_cut": {"C–Si": 4, "Si–Cl": 4}, "net_bonds_gained_by_the_rest": {"Si–Si": 3}, "its_ligands": "It had none of its 4 ligands, and took 4 from other atoms.", "atoms_tried": 1, "largest_move_of_the_rest_Å": 0.73}], "from_the_starting_surface": [{"leaves_as": "SiH(g)", "its_unpaired_electrons_in_r²SCAN+rVV10": 1, "energy_eV": {"r²SCAN+rVV10": 8.94, "RPBE": 7.86, "rev-vdW-DF2": 8.6, "HSE06": 8.72}, "methods_on_the_sign": "they agree", "bonds_cut": {"C–Si": 3, "Si–H": 2}, "net_bonds_gained_by_the_rest": {"C–H": 1}, "its_ligands": "It had 1 of its 1 ligand, but by the net change it left 1 of those behind, and took 1 from other atoms.", "atoms_tried": 1, "largest_move_of_the_rest_Å": 1.93}]}, "the_modified_layer": {"about": "All in r²SCAN+rVV10, as means over each group. For the surface's own atoms, two numbers are the values before and after the modification. Bonds are judged by distance. A back bond joins two of the starting surface's atoms, other than H and terminal groups, and counts as broken once it's 25% longer or another atom has gone into it. ICOHP (more negative for a stronger covalent bond, and not a bond energy) and the bond order ICOBI come from our DFT code's own, still provisional projection, and compare only between bonds of the same elements. Bader's charges are left out where their basins are in doubt. Löwdin's depend on the projection, and show only trends.", "added_atoms": [{"atoms": "12 Cl, bonded to 1 Si", "height_over_those_Å": 2.02, "Bader_charge_e": -0.77, "Löwdin_charge_e": -0.18, "Cl–Si": {"length_Å": 2.023, "ICOHP_eV": -8.02, "ICOBI": 0.93}}], "lowest_and_highest_added_atom_over_the_starting_top_Å": [0.53, 0.53], "mean_distance_to_the_nearest_like_added_atom_Å": {"Cl": 3.07}, "the_surface's_atoms": [{"atoms": "12 Si, bonded to 1 Cl of the added atoms", "rise_Å": 0.0, "Bader_charge_e": [2.87, 2.93], "change_of_Löwdin_charge_e": 0.13, "back_bonds_an_atom": {"before": 3.0, "kept": 2.0, "broken": 1.0, "new": {"C": 1.0}}, "kept_back_bonds": {"to": "C", "length_Å": [1.879, 1.88], "ICOHP_eV": [-7.02, -7.03], "ICOBI": [0.842, 0.813]}}], "broken_back_bonds_in_the_cell": 12}, "levels_eV": {"about": "The edges are the highest filled and lowest empty levels on the mesh, from the vacuum over the top face. The whole slab's are often states of its untreated back, so the upper half's take only levels with a third or more of their weight above about the starting slab's middle, and can jump by 1 eV or more as a level crosses that share. They are a thin slab's, which may be surface states, and aren't the bulk's ionisation energy or electron affinity.", "edges": {"r²SCAN+rVV10": {"before": {"whole_slab": [-6.13, -3.29], "upper_half": [-6.39, -3.29]}, "after": {"whole_slab": [-6.38, -4.38], "upper_half": [-6.38, -4.38]}}, "HSE06": {"before": {"whole_slab": [-6.5, -3.08], "upper_half": [-6.76, -3.08]}, "after": {"whole_slab": [-6.92, -4.26], "upper_half": [-6.92, -4.26]}}}, "rise_of_the_vacuum_level_over_the_held_atoms'_potential": {"r²SCAN+rVV10": 0.68, "RPBE": 0.58, "rev-vdW-DF2": 0.63, "HSE06": 0.76}}, "other_structures": {"others_that_r²SCAN+rVV10_relaxed_to_within_0.01_to_0.2_eV_a_cell": 1, "some_with_other_sites_or_bonds (which needn't be the next lowest)": [{"r²SCAN+rVV10_energy_above_this_one_eV_a_cell": 0.11, "added_atoms": "12 Cl bonded to 1 Si. Broken bonds of the surface's own: 0."}]}, "structure": {"about": "Relaxed in r²SCAN+rVV10, in Cartesian Å, and without its 84 deepest atoms.", "cell": [[10.652, 0.0, 0.0], [-5.326, 9.225, 0.0], [0.0, 0.0, 30.0]], "added": ["Cl 8.88 3.07 13.29", "Cl -1.78 6.15 13.29", "Cl -4.44 7.69 13.29", "Cl 0.89 1.54 13.29", "Cl 0.89 4.61 13.29", "Cl -1.78 9.22 13.29", "Cl 3.55 3.07 13.29", "Cl 3.55 6.15 13.29", "Cl 0.89 7.69 13.29", "Cl 6.21 1.54 13.29", "Cl 6.21 4.61 13.29", "Cl 3.55 9.22 13.29"], "others": ["Si -1.78 9.22 11.27", "Si 3.55 3.07 11.27", "Si 3.55 6.15 11.27", "Si 0.89 7.69 11.27", "Si 6.21 1.54 11.27", "Si 3.55 9.22 11.27", "Si 8.88 3.07 11.27", "Si -1.78 6.15 11.27", "Si 6.21 7.69 11.27", "Si 0.89 1.54 11.27", "Si 0.89 4.61 11.27", "Si 6.21 4.61 11.27", "C -0.89 4.61 10.65", "C -0.89 7.69 10.65", "C 1.78 3.07 10.65", "C 4.44 4.61 10.65", "C 1.78 9.22 10.65", "C 7.10 6.15 10.65", "C 9.76 1.54 10.65", "C -3.55 9.22 10.65", "C 1.78 6.15 10.65", "C 4.44 1.54 10.65", "C 4.44 7.69 10.65", "C 7.10 3.07 10.65"]}, "second_code": {"method": "r²SCAN+rVV10 single points on the same structures, in our DFT code and in VASP (600 eV), in eV. Both use one k-point, so they compare the codes and aren't converged values.", "H(surface) + HCl(g) → Cl(surface) + H₂(g)": {"our DFT code": -0.51, "VASP": -0.5}, "taking off SiCl₄(g)": {"our DFT code": 6.49, "VASP": 6.59}}, "run_times": ["r²SCAN+rVV10 relaxation of the starting surface in our DFT code, with other functionals' single points (120 atoms): 1,669 s on 16 vCPUs (Intel Xeon).", "r²SCAN+rVV10 relaxations of a gas in our DFT code, with other functionals' single points, 7 runs (2 to 5 atoms): 29 to 682 s each on 8 vCPUs (AMD EPYC).", "r²SCAN+rVV10 relaxations with the treatment undone, in our DFT code (120 atoms): 258 s on 16 vCPUs (Intel Xeon).", "r²SCAN+rVV10 relaxations of the surfaces that products leave behind, in our DFT code, with other functionals' single points, 3 runs (115 to 118 atoms): 731 to 9,907 s each on 16 vCPUs (AMD EPYC, Intel Xeon).", "HSE06 single points in our DFT code, from r²SCAN+rVV10's states (120 atoms): 1,717 s on 32 vCPUs (Intel Xeon).", "HSE06 single points in our DFT code, from r²SCAN+rVV10's states, 2 runs (115 to 118 atoms): 40 to 108 s each on one H100.", "basin hopping on the learned potentials PET-MAD-XS and PET-MAD-S (1.6), 2 runs (120 atoms): 2,443 to 2,880 s each on 16 vCPUs (AMD EPYC).", "relaxations with a learned potential, and not DFT, 2 runs (120 atoms): 2 to 29 s each on one shared H100.", "r²SCAN+rVV10 relaxations of a coverage's candidates in our DFT code, with other functionals' single points (120 atoms): 3,825 s on 16 vCPUs (Intel Xeon).", "single point with r²SCAN+rVV10 in our DFT code, 3 runs (115 to 120 atoms): 65 to 223 s each on 16 vCPUs (Intel Xeon, Intel Xeon 6975P-C, Intel Xeon Platinum 8488C)."]}